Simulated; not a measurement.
{"material": "P4₁2₁2 SiO₂(101) on monolayer SnS₂, which rearranged", "what": "A dielectric film's permittivity, and the inverse capacitance of its ideal interface, calculated in r²SCAN+rVV10", "check_against_measurements": "The interface capacitance from this method failed its check against measurements, so it is only an ideal, abrupt interface's and shouldn't be taken for a real device's. On six measured capacitors it did worse than guessing, being about 60 m²/F too low for two of amorphous Al₂O₃, for which sapphire stood in, and from 7 too low to 9 too high for the others. The permittivities were far better than guessing, but also missed the bars that were set beforehand: the static one through a few crystals with soft modes, and the electronic one narrowly.", "cell": {"method": "Both lattices are from r²SCAN+rVV10 in VASP, and the channel is strained to fit the film. This is the pair's smallest fit, whose faces needn't be those that would grow. The learned potential PET-MAD, with D3's dispersion, relaxed 32 placings and chose the endings and how the two lie, on a thicker channel that was then cut to one layer. r²SCAN+rVV10 in our DFT code then relaxed the stack to 0.01 eV/Å, within any symmetry that it nearly had, and with the channel's furthest plane of atoms held where that potential left it. The DFT runs have no spin. It wasn't searched for unstable modes, and nothing tests whether the two would react.", "film": {"bulk_lattice_lengths_A": [4.954, 4.954, 6.855], "atoms": 144, "thickness_between_outer_atoms_A": 23.3, "plane_at_the_interface_before_relaxing": "2 O"}, "channel": {"bulk_lattice_lengths_A": [3.664, 3.664, 5.928], "atoms": 21, "thickness_between_outer_atoms_A": 4.4, "plane_at_the_interface_before_relaxing": "7 S", "strain_in_the_plane": "+2.2% and +0.8%"}, "shortest_distance_across": "2.00 Å, from the channel's Sn to the film's O"}, "warnings": ["The film meets the channel with a bare cut of its crystal, whose atoms lack neighbours. A real, passivated face may lie further off, and each Å of vacuum adds 11.3 m²/F.", "Some of these results are doubtful; see the notes after them."], "definitions": "The permittivity is along the film's normal. For a film of thickness t, 1/C per area is t/(ε ε₀) plus this one interface's inverse capacitance, and a capacitor's other interface adds its own. t counts from where the film would begin if all its atoms had the density of its middle, and each Å by which that plane is moved into the film adds 11.29/ε m²/F. A negative value only means that the film acts thinner than t. The added oxide thickness is the same quantity in Å of SiO₂. The channel's quantum capacitance is left out, and is a further term in series, which can be far larger. Here t counts from 0.53 Å above the channel's highest atom. Our DFT code's own output counts t from the input's dielectric_boundary, midway between the two sides, so it prints another value.", "with_relaxed_ions": {"method": "r²SCAN+rVV10, on 4×4 k-points with 0.026 eV of Fermi–Dirac smearing. A charged sheet over the film draws in 3×10¹² electrons per cm², and the values come from a straight line through the potential's change in the film. The ions relax in its field, at 0 K, with the film free along its normal and in shear but clamped in its plane. Constant forces cancel those that the first relaxation left.", "program": "Our DFT code (PAW, 500 eV)", "known_error": "The permittivity was a median of 4% from measurements at room temperature, on 39 crystals, but four of the five measured above 30 came out 18 to 110% too high. The inverse capacitance failed its check, and in trials on about 40 stacks a thicker film, a tighter relaxation or an electrode's finer k-mesh moved it by up to 0.8 m²/F, but for one that then fell into another structure.", "warnings": ["Some of these results are doubtful; see the notes after them."], "errors_from_the_lines_bend_and_any_leak_alone": {"permittivity": 0.08, "inverse_capacitance_m2_per_F": 0.7}, "static_permittivity": 4.06, "inverse_interface_capacitance_m2_per_F": -0.7, "added_oxide_thickness_A": -0.3, "notes_on_the_results": {"warnings": ["The gate stack's results may be inaccurate because the permittivity varies by 2.0% near the middle of the film. Use a thicker film of one material."]}}, "with_frozen_ions": {"method": "r²SCAN+rVV10, on 4×4 k-points with 0.026 eV of Fermi–Dirac smearing. A charged sheet over the film draws in 3×10¹² electrons per cm², and the values come from a straight line through the potential's change in the film. The ions are frozen.", "program": "Our DFT code (PAW, 500 eV)", "known_error": "The permittivity was 5% too high on average, against 36 measured crystals. This inverse capacitance wasn't compared with measurements. A k-mesh twice as fine moved it by up to 0.3 m²/F on ten electrodes. VASP repeated it within 0.5 on five of the six stacks that had a value in both codes.", "errors_from_the_lines_bend_and_any_leak_alone": {"permittivity": 0.02, "inverse_capacitance_m2_per_F": 0.6}, "electronic_permittivity": 2.25, "inverse_interface_capacitance_m2_per_F": 3.2, "added_oxide_thickness_A": 1.1}, "bulk_crystal": {"method": "The dielectric response of the film's bulk crystal in r²SCAN+rVV10, along the film's normal, at 0 K and in a fixed cell", "program": "our DFT code", "known_error": "Against measurements, the electronic value was 5% too high on average (41 crystals). The static one was a median of 5% off (43), but up to 60% too high where a mode is soft, and over three times too high in rutile.", "pressure_at_this_lattice_GPa": -0.6, "static_permittivity": 4.01, "electronic_permittivity": 2.25}, "structure": {"about": "As relaxed above. The first 144 atoms are the film's.", "cell_in_the_plane_A": [[4.954, 8.458], [-4.954, 8.458]], "symbols": "O Si O O Si O O Si O O Si O O Si O O Si O O Si O O Si O O Si O O Si O O Si O O Si O O Si O O Si O O Si O O Si O O Si O O Si O O Si O O Si O O Si O O Si O O Si O O Si O O Si O O Si O O Si O O Si O O Si O O Si O O Si O O Si O O Si O O Si O O Si O O Si O O Si O O Si O O Si O O Si O O Si O O Si O O Si O O Si O O Si O O Si O O Si O O Si O S Sn S S Sn S S Sn S S Sn S S Sn S S Sn S S Sn S", "positions_A": "-0.25 10.72 34.10; -0.29 11.88 33.08; -0.70 13.48 33.52; 1.18 3.73 32.42; 1.66 8.32 33.19; 0.20 15.98 32.94; 2.73 7.27 33.69; -1.04 14.89 32.90; -1.31 11.58 31.79; -3.00 9.60 32.50; -2.82 11.10 31.75; -1.52 14.82 31.36; 1.67 2.29 30.25; -1.41 14.77 29.75; 3.04 7.75 29.21; 0.12 6.11 29.17; 1.01 2.20 28.80; -0.33 9.83 28.89; -2.82 9.96 27.86; -1.51 9.05 28.12; -2.39 13.63 29.16; 0.64 3.66 28.23; 1.16 5.18 28.35; 3.96 8.21 26.80; 1.36 5.76 26.85; -0.46 9.11 25.25; -0.41 10.71 25.19; -3.91 8.45 25.10; 1.50 5.12 25.36; 0.18 13.26 24.95; 2.64 3.98 25.36; -0.92 12.12 24.61; 3.52 8.36 24.20; 1.94 6.25 24.30; 2.01 7.83 24.02; -1.14 12.10 23.01; 1.50 8.15 22.53; -0.91 11.70 21.47; -1.18 12.95 20.48; 0.58 2.90 21.55; 1.08 7.66 21.05; -0.46 15.40 21.06; 1.96 6.38 20.62; 3.48 6.04 20.18; -1.94 10.53 21.06; -3.95 8.98 20.36; -3.46 10.51 20.51; -1.35 14.85 18.62; 1.40 2.71 19.03; -0.84 14.75 17.10; 3.99 7.70 16.34; 0.82 5.54 17.04; 1.26 2.04 17.57; -0.31 10.19 17.33; -2.74 9.20 17.42; -1.22 8.92 16.93; 3.28 5.19 16.25; 1.70 3.10 16.45; 1.76 4.66 16.07; -1.18 8.67 15.35; 1.26 4.79 14.55; -0.67 8.79 13.84; -0.71 10.35 13.40; -4.10 8.84 13.33; 1.36 4.69 12.94; -0.26 12.89 12.87; 2.32 3.46 12.49; -1.06 11.57 12.41; 3.34 8.07 13.01; 1.89 6.09 12.37; 1.84 7.69 12.55; -3.17 8.68 10.90; -0.43 2.44 34.17; -0.32 3.54 33.10; -0.65 5.16 33.47; 1.16 12.16 32.33; -3.37 8.23 33.09; 0.24 7.69 33.04; -2.23 7.30 33.65; -0.97 6.58 32.87; 3.68 11.70 31.76; 2.16 9.62 32.53; 2.20 11.10 31.74; -1.36 6.63 31.31; 1.78 10.64 30.26; -1.36 6.42 29.70; -1.93 7.78 29.03; 0.10 14.47 29.30; 1.08 10.59 28.82; -0.34 1.33 28.83; 2.12 9.81 27.85; 3.44 8.91 28.17; -2.36 5.22 29.33; 0.77 12.09 28.28; 1.21 13.62 28.49; -0.98 8.55 26.68; 1.43 14.26 27.02; 4.48 8.87 25.41; 4.43 10.47 25.62; 1.05 8.59 25.05; 1.63 13.62 25.55; 0.09 4.49 24.91; 2.58 12.32 25.61; -1.04 3.34 24.87; -1.46 8.55 24.10; 2.35 14.70 24.58; -2.86 7.76 24.10; -1.37 2.95 23.35; -3.46 7.77 22.61; -0.98 3.22 21.81; -1.33 4.77 21.52; 0.60 11.18 21.28; -3.92 7.55 21.10; -0.47 7.20 20.99; -2.91 6.53 20.35; -1.39 5.98 20.46; 3.12 10.68 20.87; 1.32 8.91 20.06; 1.65 10.49 20.26; -0.91 5.40 19.04; 1.59 11.20 18.81; -0.64 5.98 17.55; -0.70 7.59 17.68; 0.72 14.31 17.16; 1.22 10.70 17.31; -0.28 1.60 17.37; 2.17 9.50 16.82; 3.70 9.28 16.34; -1.73 5.40 16.51; 1.42 11.93 16.28; 1.69 13.51 16.16; 3.93 9.88 14.85; 1.38 13.98 14.65; 4.27 9.32 13.37; 3.97 10.48 12.27; 0.83 8.18 13.72; 1.18 13.56 13.11; -0.11 4.49 12.32; 2.29 12.45 12.72; -1.34 3.54 11.93; -1.65 7.92 12.92; -3.67 6.44 12.22; -3.16 7.97 12.33; 1.41 8.36 11.16; -0.63 2.24 6.40; 1.15 3.92 7.50; 1.08 2.41 9.37; -2.40 8.56 7.04; -1.89 9.42 9.55; -0.85 7.10 9.85; 3.86 7.11 6.00; -4.83 8.53 7.54; 0.77 14.84 9.08; 1.72 12.70 6.60; -1.99 6.16 7.82; -1.81 4.00 9.84; -1.77 11.83 6.31; -0.57 13.65 7.38; -0.35 11.10 10.44; 0.75 9.32 7.61; 2.57 10.81 8.15; 3.68 8.93 9.50; 0.09 5.87 6.49; 1.53 7.67 9.27; 2.47 5.42 9.19"}, "notes_on_the_results": {"warnings": ["The channel's bonds have changed by 0.52 Å rms since it was joined, so it may no longer have the named structure.", "At the interface, 1 S of the channel's atoms lost at least half of their bonds within it."]}, "run_times": ["structure search with the learned potential PET-MAD and D3 (186 atoms): 481 s on 16 vCPUs (Intel Xeon).", "r²SCAN+rVV10 relaxation of the stack in our DFT code (165 atoms): 914 s on 32 vCPUs (AMD EPYC).", "r²SCAN+rVV10 gating of the stack with frozen ions in our DFT code (165 atoms): 441 s on 32 vCPUs (AMD EPYC).", "r²SCAN+rVV10 gating of the stack with relaxed ions in our DFT code (165 atoms): 7,145 s on 60 vCPUs (Intel Xeon).", "r²SCAN+rVV10 dielectric response of the bulk crystal in our DFT code (12 atoms): 39 s on 16 vCPUs (AMD EPYC)."]}